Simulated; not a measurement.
{"formula": "PuNiAs", "space_group": "P6_3/mmc", "property": "orbital make-up of the electronic states", "method": {"name": "r²SCAN, with Löwdin's projections of the states", "program": "our DFT code", "known_error": "In our tests on 61 crystals, our DFT code and VASP agreed within 0.05 eV on a centre and 1 point on a share nine times in ten, but another choice of orbitals often changes a share by 10 to 60% of itself, and typically moves a centre by 0.1 eV, or by 0.3 for an early metal's d and 0.7 for a metal's p."}, "notes": ["Our DFT code projects the states on free atoms' orbitals, made orthogonal by Löwdin's method, and our own script averages over energy, so counts and shares are approximate.", "A shell's centre is the mean energy of the middle 80% of its filled states, over all its element's atoms, and its marks are the means around their 10% and 90% points. Its count includes its share of the bonds, so a formally empty shell has one too.", "Energies are from the Fermi level, and states are counted down to −12 eV, or −17 for Pu 6d, As 4s and As 4p. A shell may have gaps between its marks, so its centre is a mean and needn't be a level. Weight in a distant band can pull a mark far out, and the centre too.", "In reality the 5f states of Pu are much changed by spin–orbit coupling and by correlation, which are left out, so their figures are only a rough guide.", "Densities of states are of both spins, and are converged to about 5%, except beside narrow peaks and in dips. Those at the Fermi level are averaged over about 0.1 eV, so beside a steep edge they take in its tail.", "The rest of the states lies in shells that aren't named, such as most elements' outer s, or in no orbital, as between the atoms. Most metals' empty p shells aren't projected on, so their neighbours' counts and shares take in part of that weight.", "The d shell of Pu is wide enough to take in part of the neighbours' states, so its weight in the filled states and at the Fermi level can be too high.", "The remaining notes are on the crystal's structure and ground state.", "A partly filled 5f shell has several states in r²SCAN, and a calculation can end in one that is up to 0.1 eV per atom above the lowest, with another gap and another ranking of the magnetic orders. In our tests, r²SCAN's volumes for metals with moments on plutonium ran from 6% too small to 10% too large.", "The ground state's moments on plutonium are the spins alone, without the orbital moments that spin–orbit coupling brings. The real moments on plutonium, and their order, may be quite different, and in many such metals they vanish.", "DFT can miss strong correlation in the 5f bands of plutonium, so the real states at the Fermi level may be quite different.", "r²SCAN can give a metal moments that are too large, or that the real one lacks, and can choose the wrong order."], "caution": "The crystal's structure or ground state is in some doubt; see the notes after the results.", "values": {"filled_shells": {"Pu 6d": {"electrons_per_atom": 2.4, "centre_eV": null, "lower_mark_eV": null, "upper_mark_eV": -0.8}, "Pu 5f": {"electrons_per_atom": 5.4, "centre_eV": -1.19, "lower_mark_eV": -2.3, "upper_mark_eV": -0.3}, "Ni 3d": {"electrons_per_atom": 8.9, "centre_eV": -2.02, "lower_mark_eV": -3.6, "upper_mark_eV": -1.0}, "As 4s": {"electrons_per_atom": 1.4, "centre_eV": -11.6, "lower_mark_eV": -12.0, "upper_mark_eV": -9.1}, "As 4p": {"electrons_per_atom": 3.6, "centre_eV": -3.72, "lower_mark_eV": -5.5, "upper_mark_eV": -1.1}}, "states_at_the_fermi_level_per_eV_per_atom": 0.36, "mean_states_per_eV_per_atom_in_ranges_from_the_fermi_level": {"−1.5 to 0 eV": 1.57, "−0.3 to 0 eV": 0.69, "0 to 0.3 eV": 1.2, "0 to 1.5 eV": 0.85}, "shares_at_the_fermi_level_percent": {"Pu 5f": 62, "Pu 6d": 17, "Ni 3d": 11, "As 4p": 7, "the rest": 3}, "states_at_the_fermi_level_per_eV_per_atom_of_its_element": {"Pu 6d": 0.18, "Pu 5f": 0.66, "Ni 3d": 0.11, "As 4s": 0.001, "As 4p": 0.076}}, "structure": {"cell": {"a": 4.081, "c": 7.823}, "sites": [["Pu", "2a", 0, 0, 0], ["Ni", "2c", "1/3", "2/3", 0.25], ["As", "2d", "1/3", "2/3", 0.75]], "relaxed_in": "r²SCAN", "starting_structure": "a calculated one from the Open Quantum Materials Database"}, "ground_state": {"method": "r²SCAN", "program": "our DFT code", "energy_above_hull_meV_per_atom": 0, "magnetic_order": "ferrimagnetic"}, "notes_on_the_results": {"notes": ["Part of Pu 6d lies far down, among the s bands, which pull its lower mark down to −10.3 eV, and can pull its centre too, which comes out at −3.60 eV, so neither is given as a value.", "Within 1.5 eV of the Fermi level the density of states, per eV and atom and averaged over about 0.1 eV, is highest (2.88) at the lower end of that range. Within 1.5 eV of the Fermi level it is lowest (0.27) at the upper end of that range.", "The remaining notes are on the crystal's structure and ground state.", "Learned potentials relaxed some other structures of this formula and put them higher, and DFT didn't calculate them, so one may still be lower.", "Spin–orbit coupling takes the ground state's density of states at the Fermi level from 0.36 to 1.75 per eV per atom. So large a change may come from a sharp peak, and is then unreliable."]}, "run_times": {"this_property": ["Our DFT code, r²SCAN single point with density of states (6 atoms, 500 k-points, 3,249-point k-mesh for the density of states, spin-polarised): 34 s on 16 vCPUs (Intel Xeon)."]}}